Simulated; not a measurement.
{"formula": "Ir2GaAl", "space_group": "Fm-3m", "property": "Mössbauer parameters", "of": {"nucleus": "193Ir"}, "method": {"name": "r²SCAN", "program": "dft", "known_error": "In our tests its isomer shifts missed 7 measured ones by 0.12 mm/s on average, of a range of 2.5, but none was in an alloy."}, "notes": ["The parameters are for atoms at rest. They are calculated with harder PAW data than usual. Velocities are for the γ ray of 73 keV.", "The isomer shift is against Ir metal, from the density at the nucleus by a straight line that is fitted to the measured shifts of 7 sites. So few sites make the known error itself unsure, and five of them are complex ions, which we calculated in salts of our own choice.", "The values leave out spin–orbit coupling."], "structure": {"cell": {"a": 6.017}, "sites": [["Ir", "8c", 0.25, 0.25, 0.25], ["Ga", "4a", 0, 0, 0], ["Al", "4b", 0.5, 0.5, 0.5]], "relaxed_in": "r²SCAN", "starting_structure": "a calculated one from the Materials Project"}, "values": {"sites": {"Ir": {"isomer_shift_mm_per_s": -0.94, "quadrupole_splitting_mm_per_s": 0}}}, "ground_state": {"method": "r²SCAN", "program": "dft", "energy_above_hull_meV_per_atom": 16, "magnetic_order": "none"}, "notes_on_the_results": {"notes": ["By Löwdin's projections, Ir's d orbitals hold 8.18 electrons. These counts move charge from anions to cations, so they compare only between sites with like neighbours, and to about 0.03 electron."]}, "run_times": {"this_property": ["r²SCAN single point with electric field gradients, 2 runs (4 atoms, 800 eV cutoff): 27 s (19×19×19 k-mesh) and 54 s (26×26×26 k-mesh) on 4 vCPUs (AMD EPYC).", "r²SCAN single point (4 atoms, 16×16×16 k-mesh): 8 s on 4 vCPUs (AMD EPYC).", "Together these used 5.9 vCPU-minutes."]}}